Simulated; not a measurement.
{"formula": "Sc2Ir5InSi2", "space_group": "P4/mbm", "property": "orbital make-up of the electronic states", "method": {"name": "r²SCAN, with Löwdin's projections of the states", "program": "our DFT code", "known_error": "In our tests on 61 crystals, our DFT code and VASP agreed within 0.05 eV on a centre and 1 point on a share nine times in ten, but another choice of orbitals often changes a share by 10 to 60% of itself, and typically moves a centre by 0.1 eV, or by 0.3 for an early metal's d and 0.7 for a metal's p."}, "notes": ["Our DFT code projects the states on free atoms' orbitals, made orthogonal by Löwdin's method, and our own script averages over energy, so counts and shares are approximate.", "A shell's centre is the mean energy of the middle 80% of its filled states, over all its element's atoms, and its marks are the means around their 10% and 90% points. Its count includes its share of the bonds, so a formally empty shell has one too.", "Energies are from the Fermi level, and states are counted down to −12 eV, or −17 for Sc 3d, In 5s, In 5p and Si 3p. A shell may have gaps between its marks, so its centre is a mean and needn't be a level. Weight in a distant band can pull a mark far out, and the centre too.", "Densities of states are of both spins, and are converged to about 5%, except beside narrow peaks and in dips. Those at the Fermi level are averaged over about 0.1 eV, so beside a steep edge they take in its tail.", "The rest of the states lies in shells that aren't named, such as most elements' outer s, or in no orbital, as between the atoms. Most metals' empty p shells aren't projected on, so their neighbours' counts and shares take in part of that weight.", "The d shell of Sc is wide enough to take in part of the neighbours' states, so its weight in the filled states and at the Fermi level can be too high.", "These states are calculated without spin–orbit coupling, which would split In 5p and Ir 5d."], "structure": {"cell": {"a": 9.476, "c": 3.502}, "sites": [["Sc", "4g", 0.1741, 0.6741, 0], ["Ir", "2c", 0, 0.5, 0.5], ["Ir", "8j", 0.0709, 0.2139, 0.5], ["In", "2a", 0, 0, 0], ["Si", "4g", 0.3754, 0.8754, 0]], "relaxed_in": "r²SCAN", "starting_structure": "a calculated one from the Alexandria database"}, "values": {"filled_shells": {"Sc 3d": {"electrons_per_atom": 1.8, "centre_eV": -2.91, "lower_mark_eV": -6.5, "upper_mark_eV": -0.7}, "Ir 5d": {"electrons_per_atom": 8.1, "centre_eV": -3.3, "lower_mark_eV": -6.0, "upper_mark_eV": -1.4}, "In 5s": {"electrons_per_atom": 1.1, "centre_eV": -7.0, "lower_mark_eV": -8.7, "upper_mark_eV": -3.7}, "In 5p": {"electrons_per_atom": 2.3, "centre_eV": -3.93, "lower_mark_eV": -7.5, "upper_mark_eV": -1.2}, "Si 3p": {"electrons_per_atom": 2.8, "centre_eV": -5.35, "lower_mark_eV": -7.7, "upper_mark_eV": -1.9}}, "states_at_the_fermi_level_per_eV_per_atom": 0.26, "mean_states_per_eV_per_atom_in_ranges_from_the_fermi_level": {"−1.5 to 0 eV": 0.52, "−0.3 to 0 eV": 0.28, "0 to 0.3 eV": 0.26, "0 to 1.5 eV": 0.49}, "shares_at_the_fermi_level_percent": {"Ir 5d": 42, "Sc 3d": 22, "Si 3p": 9, "In 5p": 4, "In 5s": 1, "the rest": 22}, "states_at_the_fermi_level_per_eV_per_atom_of_its_element": {"Sc 3d": 0.29, "Ir 5d": 0.22, "In 5s": 0.036, "In 5p": 0.094, "Si 3p": 0.12}}, "ground_state": {"method": "r²SCAN", "program": "our DFT code", "energy_above_hull_meV_per_atom": 9, "magnetic_order": "none"}, "notes_on_the_results": {"notes": ["Within 1.5 eV of the Fermi level the density of states, per eV and atom and averaged over about 0.1 eV, is highest (1.02) at the upper end of that range. Within 1.5 eV of the Fermi level it is lowest (0.22) at −0.40 eV."]}, "run_times": {"this_property": ["Our DFT code, r²SCAN single point with density of states (20 atoms, 160 k-points, 931-point k-mesh for the density of states): 42 s on 16 vCPUs (AMD EPYC)."]}}